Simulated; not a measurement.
{"material": "amorphous SiO₂/largely crystalline HfO₂ with an oxide layer of 50% Ba and 50% Ga", "family": "dipole layers between amorphous silica and largely crystalline hafnia", "design": {"dopant": "Ga", "codopant": "Ba", "share": 50}, "added_cations_1e14_per_cm2": {"Ba": 3.63, "Ga": 3.63}, "method": "Learned potentials made this structure. NEP89 quenched the two films, and PET-MAD relaxed them, and then, with every mass set to 25 u, melted the middle of the stack at 5000 K, held it at 3200 K for 4.5 ps, cooled it to 1400 K in 9 ps and then to 100 K, and relaxed it. r²SCAN at 500 eV (PAW, Γ point, dipole correction) then relaxed it for up to 12 steps, towards 0.12 eV/Å. Atoms tagged 0 stayed where the potentials put them, and those tagged 2 moved as one body. The undoped stacks' and crystalline oxides' values were calculated beforehand in the DFT code, with the same PAW files. A threshold shift is the vacuum step of a blank, which is the same stack with a layer of HfO₂, less this stack's.", "check_against_measurements": "This method missed its check: for six elements, differences between mean shifts were 0.32 V off, where 0.25 was allowed and predicting no change gives 0.44. That supports a large change's direction, and not its size. The other quantities are unchecked. No measured shift was compared for Ba. No measured shift was compared for Ga.", "limits": "There is no silicon channel, gate metal or fixed charge, and the layer was put at the interface by hand. The potentials have no explicit long-range electrostatics. PET-MAD's energies favour large dipoles more than r²SCAN's do, so it probably exaggerates differences between layers. The slab's free faces can set its gap. The melt's height is fixed by an assumed volume for each oxide, which the added thickness mostly repeats.", "note": "This is one small glass. Its step scatters from glass to glass by 0.6 to 1.2 V, depending on the layer, so only the mean of many is a prediction. A state's shares are as the DFT code divides it among the atoms, and another division would give other shares.", "zero_of_the_shifts": "The blank only adds HfO₂ to HfO₂, which should shift nothing, yet its vacuum step lies 0.26 ± 0.05 V from that of the stack with no layer, for an unknown cause. So the zero of these shifts is unsure by about that much, and those from the blank were mostly more negative than the measured ones.", "threshold_shift_of_all_cells_V": {"mean": -0.695, "standard_error": 0.082, "cells": 128, "mean_from_the_stack_with_no_layer": -0.43}, "r2SCAN": {"vacuum_step_hafnia_less_silica_eV": -1.557, "slab_gap_eV": 4.24, "highest_filled_state_shares": {"O": 0.95, "Si": 0.0, "Hf": 0.04, "Ba": 0.0, "Ga": 0.01}, "lowest_empty_state_shares": {"O": 0.58, "Si": 0.01, "Hf": 0.1, "Ba": 0.1, "Ga": 0.21}, "threshold_shift_V": 0.169, "largest_force_left_eV_per_angstrom": 0.09, "dopants": {"Ba": {"effective_coordination_number": 5.49, "oxygen_bond_angstrom": 2.754, "share_of_its_oxygens_on_Si": 0.37, "share_of_its_oxygens_on_Hf": 0.53}, "Ga": {"effective_coordination_number": 3.66, "oxygen_bond_angstrom": 1.825, "share_of_its_oxygens_on_Si": 0.17, "share_of_its_oxygens_on_Hf": 0.58}}, "Si_O_Si_bridges": 46, "oxygens_on_one_Si": 5, "O_O_bonds": 0}, "structure_from_the_learned_potentials": {"cell_angstrom": [10.5, 10.5, 29.0], "elements": "O O O Si O O Si Si O O O O O O Si O O Si Si O O O Si O O Si Si Si Si O O O Si Si O O O O O O O O O Si O Si O O O O O O Si Si Si O Si O Si O Si O O Si O Si Si O O O O O O O Hf O O O Hf O O O Hf O O O O Hf Hf Hf O Hf Hf Hf O Hf Hf O Hf O Hf Hf O O O Hf Hf O O O O O Hf O O O Hf O O O Hf Hf O Hf O Hf Hf O O O O O O O O O Hf O O O O O O O O O O O Ba Ga O Ba O O Ba Ba O Ga O O Ga Ga", "tags": "001010111011001110000110000011110101011110001100110011000111111100001100212122211211121222112121112111212212211112122212222121111112221122221212111111111111111111", "positions_angstrom": [[1.993, 1.491, 8.807], [4.124, 2.274, 7.41], [7.185, 8.334, 12.173], [9.264, 4.665, 5.885], [8.598, 8.855, 9.946], [5.684, 2.677, 5.378], [4.706, 9.949, 9.469], [3.875, 4.131, 11.062], [8.412, 0.831, 10.453], [8.797, 4.752, 7.44], [8.768, 0.743, 13.252], [0.8, 5.702, 9.573], [2.145, 7.383, 7.87], [10.11, 0.345, 8.562], [6.506, 5.525, 10.35], [2.166, 8.829, 11.995], [3.569, 3.587, 9.576], [0.971, 0.713, 7.799], [4.201, 2.12, 5.804], [4.209, 0.537, 5.442], [8.827, 8.846, 5.895], [4.555, 2.937, 11.916], [8.701, 10.308, 9.19], [0.707, 1.694, 6.516], [6.186, 9.282, 5.874], [2.077, 8.446, 6.637], [9.853, 7.606, 6.205], [4.667, 9.713, 6.263], [4.822, 1.35, 11.865], [3.932, 0.793, 13.098], [7.861, 5.27, 11.231], [6.593, 4.624, 9.007], [0.854, 7.152, 8.834], [8.954, 4.048, 11.135], [7.365, 2.613, 7.509], [5.086, 5.226, 11.058], [4.688, 10.034, 7.851], [3.679, 8.777, 9.843], [2.722, 6.545, 10.85], [0.668, 8.266, 10.021], [4.594, 8.025, 12.169], [10.065, 7.369, 7.831], [2.804, 2.816, 5.231], [7.881, 3.848, 8.427], [4.342, 0.775, 10.393], [7.998, 1.31, 11.974], [1.689, 9.894, 7.242], [1.978, 3.761, 7.508], [10.479, 4.311, 11.522], [6.568, 7.071, 9.92], [3.549, 8.567, 5.962], [7.71, 10.076, 7.898], [5.849, 8.134, 13.139], [1.259, 5.467, 11.169], [2.926, 2.761, 8.377], [8.186, 3.61, 5.212], [1.425, 3.113, 6.122], [6.162, 9.596, 10.054], [0.666, 8.175, 11.666], [3.924, 3.019, 18.08], [7.158, 8.43, 10.536], [8.304, 2.923, 12.124], [6.392, 1.107, 12.152], [3.32, 7.971, 11.197], [9.304, 6.249, 5.469], [7.235, 2.443, 5.887], [7.643, 9.903, 6.288], [7.726, 0.898, 5.596], [8.845, 3.421, 9.636], [2.415, 4.368, 11.757], [0.268, 4.088, 5.552], [0.856, 7.983, 5.653], [8.302, 4.787, 23.735], [6.104, 8.017, 16.67], [1.758, 3.034, 23.359], [1.456, 1.271, 19.814], [8.3, 1.288, 23.731], [0.287, 10.036, 21.974], [9.673, 8.285, 22.26], [6.545, 10.389, 18.656], [5.161, 1.232, 16.047], [0.285, 3.037, 21.972], [5.45, 8.474, 18.472], [0.569, 6.632, 12.15], [9.408, 4.745, 20.162], [3.01, 10.042, 21.776], [4.197, 8.31, 20.133], [1.759, 10.035, 23.361], [1.759, 6.534, 23.355], [7.01, 6.535, 23.363], [4.107, 1.244, 20.036], [2.517, 3.089, 19.626], [4.425, 8.287, 22.258], [2.733, 10.106, 19.697], [3.053, 8.287, 23.727], [8.222, 9.914, 19.626], [8.417, 6.484, 19.678], [7.08, 8.054, 19.57], [7.006, 3.035, 23.36], [1.485, 10.049, 17.982], [8.27, 3.164, 19.508], [5.286, 6.456, 15.795], [0.61, 1.286, 23.787], [8.095, 5.276, 15.698], [3.053, 4.785, 23.726], [9.673, 1.285, 22.26], [0.156, 1.389, 18.042], [5.862, 8.289, 23.788], [5.535, 3.034, 21.97], [4.056, 9.962, 18.098], [9.122, 1.298, 20.011], [1.369, 2.928, 17.913], [5.095, 1.243, 18.105], [3.012, 6.537, 21.772], [4.576, 6.487, 18.188], [5.538, 6.537, 21.973], [4.42, 1.285, 22.26], [0.612, 4.788, 23.785], [9.525, 6.729, 17.97], [8.261, 10.036, 21.777], [7.008, 10.036, 23.36], [9.671, 4.786, 22.26], [8.303, 8.285, 23.733], [5.344, 4.52, 18.438], [0.612, 8.283, 23.786], [2.875, 6.538, 19.614], [0.353, 8.332, 18.39], [6.052, 6.787, 13.996], [2.972, 9.723, 15.113], [1.653, 8.321, 19.947], [9.113, 2.737, 17.777], [8.26, 6.536, 21.777], [0.287, 6.535, 21.966], [5.861, 4.785, 23.785], [9.441, 9.921, 18.066], [4.262, 4.752, 20.128], [4.424, 4.785, 22.256], [5.859, 1.285, 23.786], [3.006, 3.031, 21.773], [3.052, 1.287, 23.736], [7.174, 5.077, 19.018], [8.257, 3.039, 21.776], [9.536, 8.279, 20.105], [5.539, 10.036, 21.967], [1.894, 7.034, 17.867], [3.37, 6.397, 15.38], [5.436, 4.554, 16.384], [5.86, 9.403, 14.141], [7.459, 2.996, 15.217], [1.54, 10.005, 16.087], [0.578, 8.365, 16.036], [1.119, 0.754, 12.536], [6.43, 2.681, 18.758], [0.712, 5.381, 15.799], [2.61, 3.538, 15.838], [8.695, 9.029, 14.512], [10.229, 9.151, 12.484], [1.764, 6.891, 16.023], [0.526, 1.028, 15.993], [1.769, 4.913, 19.755], [4.535, 0.042, 14.735], [9.588, 5.604, 16.507]]}, "structure_after_r2SCAN": {"cell_angstrom": [10.5, 10.5, 29.0], "elements": "O O O Si O O Si Si O O O O O O Si O O Si Si O O O Si O O Si Si Si Si O O O Si Si O O O O O O O O O Si O Si O O O O O O Si Si Si O Si O Si O Si O O Si O Si Si O O O O O O O Hf O O O Hf O O O Hf O O O O Hf Hf Hf O Hf Hf Hf O Hf Hf O Hf O Hf Hf O O O Hf Hf O O O O O Hf O O O Hf O O O Hf Hf O Hf O Hf Hf O O O O O O O O O Hf O O O O O O O O O O O Ba Ga O Ba O O Ba Ba O Ga O O Ga Ga", "tags": "001010111011001110000110000011110101011110001100110011000111111100001100212122211211121222112121112111212212211112122212222121111112221122221212111111111111111111", "positions_angstrom": [[1.993, 1.491, 8.807], [4.124, 2.274, 7.41], [7.333, 8.164, 11.975], [9.264, 4.665, 5.885], [8.641, 8.762, 9.801], [5.684, 2.677, 5.378], [4.722, 9.919, 9.458], [3.817, 4.11, 11.086], [8.403, 0.718, 10.454], [8.797, 4.752, 7.44], [8.64, 0.576, 13.256], [0.783, 5.709, 9.576], [2.145, 7.383, 7.87], [10.11, 0.345, 8.562], [6.472, 5.441, 10.34], [2.199, 8.822, 12.017], [3.548, 3.558, 9.602], [0.971, 0.713, 7.799], [4.201, 2.12, 5.804], [4.209, 0.537, 5.442], [8.827, 8.846, 5.895], [4.38, 2.879, 11.992], [8.722, 10.259, 9.159], [0.707, 1.694, 6.516], [6.186, 9.282, 5.874], [2.077, 8.446, 6.637], [9.853, 7.606, 6.205], [4.667, 9.713, 6.263], [4.776, 1.319, 11.844], [3.949, 0.658, 13.074], [7.787, 5.134, 11.258], [6.554, 4.536, 9.006], [0.854, 7.152, 8.834], [8.953, 3.99, 11.139], [7.365, 2.613, 7.509], [5.064, 5.153, 11.067], [4.688, 10.034, 7.851], [3.66, 8.785, 9.834], [2.714, 6.543, 10.854], [0.707, 8.284, 10.003], [4.672, 7.976, 12.072], [10.065, 7.369, 7.831], [2.804, 2.816, 5.231], [7.881, 3.848, 8.427], [4.393, 0.768, 10.351], [7.971, 1.206, 11.948], [1.689, 9.894, 7.242], [1.978, 3.761, 7.508], [10.451, 4.351, 11.523], [6.58, 6.956, 9.8], [3.549, 8.567, 5.962], [7.71, 10.076, 7.898], [6.016, 7.908, 12.92], [1.232, 5.487, 11.175], [2.926, 2.761, 8.377], [8.186, 3.61, 5.212], [1.425, 3.113, 6.122], [6.178, 9.506, 10.009], [0.706, 8.201, 11.642], [4.274, 2.479, 17.632], [7.205, 8.32, 10.37], [8.483, 2.766, 12.119], [6.361, 1.194, 12.113], [3.333, 7.965, 11.188], [9.304, 6.249, 5.469], [7.235, 2.443, 5.887], [7.643, 9.903, 6.288], [7.726, 0.898, 5.596], [8.843, 3.391, 9.63], [2.367, 4.382, 11.766], [0.268, 4.088, 5.552], [0.856, 7.983, 5.653], [8.626, 4.194, 23.181], [6.558, 7.45, 16.212], [2.082, 2.441, 22.805], [1.757, 0.664, 19.256], [8.624, 0.695, 23.176], [0.61, 9.442, 21.419], [9.996, 7.692, 21.706], [6.899, 9.82, 18.126], [5.366, 0.851, 15.686], [0.608, 2.444, 21.417], [5.81, 7.921, 17.963], [0.562, 6.665, 12.15], [9.76, 4.164, 19.612], [3.333, 9.449, 21.221], [4.528, 7.706, 19.592], [2.082, 9.442, 22.807], [2.082, 5.941, 22.8], [7.333, 5.942, 22.808], [4.404, 0.666, 19.534], [2.816, 2.487, 19.07], [4.748, 7.694, 21.703], [3.037, 9.494, 19.146], [3.376, 7.694, 23.173], [8.581, 9.318, 19.065], [8.768, 5.899, 19.109], [7.433, 7.478, 19.055], [7.329, 2.442, 22.805], [1.794, 9.453, 17.413], [8.64, 2.582, 18.97], [5.674, 5.886, 15.368], [0.934, 0.693, 23.233], [8.276, 4.874, 15.202], [3.377, 4.192, 23.171], [9.996, 0.692, 21.705], [0.52, 0.781, 17.466], [6.185, 7.696, 23.233], [5.858, 2.441, 21.415], [4.4, 9.396, 17.607], [9.474, 0.697, 19.456], [1.765, 2.254, 17.281], [5.42, 0.691, 17.694], [3.335, 5.944, 21.217], [4.942, 5.926, 17.629], [5.861, 5.944, 21.418], [4.744, 0.692, 21.705], [0.935, 4.195, 23.231], [9.837, 6.158, 17.389], [8.584, 9.443, 21.222], [7.332, 9.442, 22.805], [9.994, 4.193, 21.706], [8.627, 7.692, 23.179], [5.69, 3.951, 17.946], [0.936, 7.69, 23.232], [3.219, 5.946, 19.052], [0.691, 7.715, 17.809], [6.241, 6.472, 13.58], [3.418, 8.958, 14.872], [1.989, 7.718, 19.381], [9.464, 2.127, 17.235], [8.583, 5.942, 21.223], [0.611, 5.942, 21.411], [6.184, 4.192, 23.23], [9.736, 9.301, 17.452], [4.606, 4.236, 19.605], [4.747, 4.192, 21.701], [6.182, 0.692, 23.232], [3.33, 2.438, 21.218], [3.375, 0.694, 23.181], [7.546, 4.486, 18.454], [8.58, 2.446, 21.221], [9.896, 7.693, 19.54], [5.863, 9.443, 21.412], [2.226, 6.408, 17.306], [3.744, 5.742, 14.917], [5.742, 3.955, 15.905], [6.138, 9.135, 13.956], [7.742, 2.414, 15.05], [1.827, 9.341, 15.494], [0.872, 7.717, 15.51], [0.84, 0.845, 12.613], [6.797, 2.118, 18.24], [1.0, 4.788, 15.199], [3.191, 3.02, 15.218], [8.792, 8.68, 14.465], [10.228, 9.176, 12.407], [2.101, 6.259, 15.451], [0.798, 0.358, 15.36], [2.107, 4.312, 19.173], [4.706, -0.367, 14.462], [9.869, 5.15, 15.816]]}, "run_times": ["melt and quench of 2 cells with the learned potential PET-MAD, 64 runs (162 atoms): 2,363 to 5,085 s each on 4 vCPUs (AMD EPYC, Intel Xeon).", "r²SCAN relaxation, 128 runs (162 atoms): 105 to 721 s each on 16 vCPUs (AMD EPYC, Intel Xeon).", "HSE06 single point, 4 runs (162 atoms): 420 to 1,134 s each on 16 vCPUs (AMD EPYC, Intel Xeon)."]}